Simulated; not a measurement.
{"formula": "Sr2Ir2O7", "space_group": "Imma", "property": "magnetic moments under pressure", "method": {"name": "r²SCAN, from cells of slightly less and more volume with the shape and atoms relaxed, at 0 K", "program": "dft", "known_error": "In our tests of r²SCAN on three strongly magnetic metals, the net moment's fall with pressure was within 12% of the measured one in two of them, but three times too small in YFe₂, and in 29 crystals whose d ln m/d ln V was 1 or more, another meta-GGA found no magnetic order in half, and typically differed by a factor of two in the rest."}, "notes": ["The values leave out spin–orbit coupling.", "The remaining notes are on the crystal's structure and ground state.", "Without a U, r²SCAN can turn an insulating oxide or halide with moments into a metal.", "The magnetic orders were compared without spin–orbit coupling, which is strong on Ir, and can change which is lowest.", "r²SCAN can give a metal moments that are too large, or that the real one lacks, and can choose the wrong order."], "caution": "Some of these results are doubtful; see the notes after them.", "structure": {"cell": {"a": 7.356, "b": 10.234, "c": 7.593}, "sites": [["Sr", "4a", 0, 0, 0], ["Sr", "4c", 0.25, 0.25, 0.25], ["Ir", "4b", 0, 0, 0.5], ["Ir", "4d", 0.25, 0.25, 0.75], ["O", "4e", 0, 0.25, 0.8521], ["O", "8h", 0, 0.0928, 0.2827], ["O", "16j", 0.2028, 0.1174, 0.569]], "relaxed_in": "r²SCAN", "starting_structure": "a guess, made by putting other elements into another crystal's structure, and relaxing or resizing it with learned potentials"}, "values": {"log_moment_slope_with_log_volume": 0.87, "hydrostatic_bulk_modulus_GPa": 162}, "ground_state": {"method": "r²SCAN", "program": "dft", "energy_above_hull_meV_per_atom": 0, "magnetic_order": "ferrimagnetic"}, "notes_on_the_results": {"notes": ["With 2% less and more volume (steps of 0.02 in ln V), and the shape and atoms relaxed, in the same magnetic order, the pressure changes by +3.39 and −3.10 GPa, which is a bulk modulus of 162 GPa. Each 1% of volume changes a by 0.30%, b by 0.31% and c by 0.39%.", "The integral of the spin density's size, which is 0.23 μB per atom, changes by −1.74% when squeezed and by +1.76% when stretched, so d ln m/d ln V is 0.87. The net moment changes by +0.001 and −0.002 μB per formula unit.", "Its elastic constants didn't settle whether the structure is mechanically stable, and these results are for it with its symmetry kept.", "The remaining notes are on the crystal's structure and ground state.", "Learned potentials relaxed some other structures of this formula and put them higher, and DFT didn't calculate them, so one may still be lower.", "By the formula's charges, its Ir has four 5d electrons, and in an octahedron spin–orbit coupling usually leaves such an ion with no moment (J = 0). So the real crystal may well have no moments on Ir, and no order of them. In our tests K₂OsBr₆ and Ba₂YIrO₆ kept their moments even with the coupling, though both are really non-magnetic (Warzanowski et al., doi:10.1103/PhysRevB.108.125120, 2023; and Hammerath et al., arXiv:1707.06027, 2017)."]}, "run_times": {"this_property": ["r²SCAN relaxation in a fixed cell, 6 runs (22 atoms, 7×7×7 k-mesh, spin-polarised): from 42 s (2 steps) to 78 s (4 steps) on 16 vCPUs (AMD EPYC), summing to 6.3 min."]}}